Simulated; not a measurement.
{"formula": "Tl2PdCl4", "space_group": "P4/mmm", "property": "lattice thermal conductivity", "of": {"temperature_K": 600}, "method": {"name": "the phonons' Boltzmann equation with three-phonon, four-phonon and isotope scattering, and wave-like tunnelling between branches, on forces from r²SCAN+rVV10", "program": "The DFT code, phono3py 4.13 and FourPhonon 1.3, with our own scripts for the force constants", "known_error": "In our tests near 300 K, some in PBEsol, crystals that were too anharmonic for this method or had imaginary modes came out at 0.3 to 4 times the measured value."}, "notes": ["Wavevectors q are in the reciprocal axes of the conventional cell.", "The vibrations are calculated without spin–orbit coupling, which can shift them with such heavy atoms."], "caution": "Some of these results are doubtful; see the notes after them.", "structure": {"cell": {"a": 7.081, "c": 4.136}, "sites": [["Tl", "2e", 0, 0.5, 0.5], ["Pd", "1a", 0, 0, 0], ["Cl", "4j", 0.2312, 0.2312, 0]], "relaxed_in": "r²SCAN+rVV10", "starting_structure": "a measured one from the Crystallography Open Database"}, "values": {"conductivity_W_per_m_K": null}, "ground_state": {"method": "r²SCAN+rVV10", "program": "dft", "energy_above_hull_meV_per_atom": 11, "magnetic_order": "none"}, "notes_on_the_results": {"notes": ["The conductivity isn't settled, since in displacements as large as thermal motion's at 600 K the cubic forces are 31.4% of the harmonic ones, and we trust force constants of the lattice at rest only up to 30%. The fitted force constants give no imaginary phonon.", "Its phonons' widths are on average 17.0% of their frequencies, counting none as over 100%, where we trust this perturbation theory only up to 8%. Without four-phonon scattering, whose calculated rates are unsure once they are so high, the mean width would be 10.4%. The solution itself came to 0.33 W/(m K), as a mean over directions. That and the figures below may be far off, and count as no values. In our tests, crystals that were too anharmonic mostly came out at 0.4 to 0.9 times their measured conductivities, but CuI at 4 times. The force constants were fitted to the forces in 98 randomly displaced supercells, with Born charges found by perturbation theory with r²SCAN.", "By direction, the solution came to 0.35 W/(m K) in the plane of a and b, and 0.29 along c.", "The heat capacity is 1.38 MJ/(m³ K). In displacements as large as classical thermal motion's, the cubic forces are 31% of the harmonic ones. The strongest bonds set that figure, which says little of a loosely held atom. Over all the modes, most of which carry little heat, the phonons' widths are on average 17.0% of their frequencies, and would be 10.4% without four-phonon scattering. Four-phonon collisions make 30% of the scattering of those that carry the heat.", "Half of the heat is carried by phonons below 22 cm⁻¹, and nine tenths below 70, in a spectrum that reaches 324 and whose widest gap runs from 205 to 263. Half is carried by free paths of over 3.8 nm, in modes that hold 1.1% of the heat capacity. Half is carried by phonons that are faster than 1.2 km/s, and half by those that live longer than 3.0 ps. These medians follow whichever modes still carry the heat, so more scattering can raise them.", "By frequency, in steps of 20 cm⁻¹ from zero, the shares of the heat are 44, 35, 9, 4, 1, 2, 0 and 1%, with 4% above 160. By branch, counted from the lowest at each wavevector, the first 6 carry 26, 20, 29, 5, 4 and 3%, and the other 15 together 13%.", "These are the 8 modes with the largest shares of the heat on this mesh of 1,377 wavevectors, each with its number of equivalent wavevectors, its frequency, speed and lifetime, and their joint share: branch 3 at q = (1/9, 0, 0), ×4, 13 cm⁻¹, 2.4 km/s, 26 ps, 8.0%; branch 1 at q = (1/9, 0, 1/17), ×8, 8 cm⁻¹, 1.1 km/s, 44 ps, 5.0%; branch 3 at q = (0, 0, 1/17), ×2, 11 cm⁻¹, 2.3 km/s, 31 ps, 4.0%; branch 2 at q = (1/9, 1/9, 0), ×4, 11 cm⁻¹, 1.4 km/s, 29 ps, 2.5%; branch 3 at q = (1/9, 1/9, 0), ×4, 17 cm⁻¹, 2.3 km/s, 8.1 ps, 2.0%; branch 3 at q = (1/9, 0, 1/17), ×8, 17 cm⁻¹, 2.4 km/s, 3.5 ps, 1.8%; branch 3 at q = (1/9, 1/9, 1/17), ×8, 21 cm⁻¹, 2.3 km/s, 4.0 ps, 1.7%; branch 2 at q = (1/9, 0, 0), ×4, 7 cm⁻¹, 1.4 km/s, 14 ps, 1.5%. The modes nearest Γ also stand for the longer waves that the mesh misses, so their shares, and those of the lowest frequencies, depend on the mesh. The four-phonon rates are sampled at random, so the lifetime and share of a mode that is scattered mostly that way can be far off.", "It would be 29% higher without four-phonon scattering, the same with one isotope of each element, and the same by relaxation times. Tunnelling between modes gives 40% of it, or 0.13 W/(m K), which is left out of the shares of the heat above. Our own correction for the longest sound waves, which phono3py's mesh samples poorly, gives 8% of the conductivity. In grains of 100 nm, whose walls scatter every phonon, it is 0.31 W/(m K), or 94% as much. That includes 0.13 W/(m K) of tunnelling, which was calculated again with the walls' scattering added to the modes' widths. Of the heat in those grains, tunnelling aside, half is carried below 24 cm⁻¹ and nine tenths below 77, and the lowest three branches carry 72%. With tunnelling, the conductivity within such a grain is 0.33 W/(m K) along a, 0.33 along b and 0.26 along c. Tunnelling isn't calculated again for the mean values without four-phonon scattering and with one isotope of each element, but is held at 0.13 W/(m K).", "By the fitted force constants, the lowest optical mode at Γ is 39 cm⁻¹, moving the atoms mostly along c, with 100% of its kinetic energy on Tl; and the lowest mode of the waves that double the cell, at M, is 10 cm⁻¹, moving the atoms mostly perpendicular to c, with 88% of its kinetic energy on Tl and 12% on Cl. Under 40 cm⁻¹ the fit can be off by tens of cm⁻¹, and can hide a weak instability. A mode can be low because its atoms are heavy, so these shares needn't show which atom is held most loosely.", "At 600 K its phonons are strongly damped. Heat then also shifts their frequencies, which is left out, and can change the value by a third or more.", "A separate calculation of its harmonic spectrum, by frozen waves, found no imaginary mode at its own wavevectors.", "The remaining notes are on the crystal's structure and ground state.", "Its volume ends 6% smaller than in the measured structure from which it began, which is beyond the usual error.", "In our tests on compounds of Rh, Ir, Pd, Pt or Au with oxygen or a halogen, so narrow a gap in r²SCAN+rVV10 was typically 45 to 65% narrower than HSE06's, which may itself be too wide."]}, "run_times": {"this_property": ["Drawing of randomly displaced supercells: 1 s on 4 vCPUs (AMD EPYC).", "r²SCAN+rVV10 single point, 82 runs: from 7 s (28 atoms, 2×2×2 k-mesh) to 28 s (35 atoms, 3×3×3 k-mesh) on 16 vCPUs, summing to 15 min.", "r²SCAN+rVV10 single point, 20 runs: from 13 s (21 atoms, 2×2×2 k-mesh) to 21 s (35 atoms, 4 k-points) on 4 vCPUs (AMD EPYC), summing to 5.2 min.", "r²SCAN DFPT permittivity and Born charges with their ground state (7 atoms, 72 k-points, further k-points of its own for the field's response): 21 s on 4 vCPUs (AMD EPYC).", "phono3py and FourPhonon, phonon Boltzmann transport with three-phonon scattering and randomly sampled four-phonon processes, after a fit of force constants to given forces (7 atoms, 1,377 three-phonon q-points): 2.5 min on 16 vCPUs (AMD EPYC).", "Together these used 5.1 vCPU-hours."]}}